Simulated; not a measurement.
{"formula": "Pb2MnWO6", "space_group": "Pnma", "property": "orbital make-up of the electronic states", "method": {"name": "r²SCAN+U (U = 1.7 eV on Mn and 3 eV on W), with Löwdin's projections of the states", "program": "our DFT code", "known_error": "In our tests on eleven compounds of Cr to Ni, VASP's U, which acts on other orbitals than our DFT code's, gave the d states 1 to 9 points more of the valence edge, in one made the lowest empty state another band's, and moved the d states' centre up by up to 0.4 eV and the anion's p down by up to 0.6 in the five where those were compared, while another choice of orbitals often changes a share by 10 to 60% of itself."}, "notes": ["Our DFT code projects the states on free atoms' orbitals, made orthogonal by Löwdin's method, and our own script averages over energy, so counts and shares are approximate.", "A shell's centre is the mean energy of the middle 80% of its filled states, over all its element's atoms, and its marks are the means around their 10% and 90% points. Its count includes its share of the bonds, so a formally empty shell has one too.", "What a shell has below the lowest energy that is counted, as in the 2s bands of N, O and F, is left out, so its count can be short.", "Energies are from the valence-band top, and states are counted down to −12 eV, or −17 for Pb 6s. A shell may have gaps between its marks, so its centre is a mean and needn't be a level. Weight in a distant band can pull a mark far out, and the centre too.", "The U lowers the filled states of the shell that it acts on and raises the empty ones, so these figures depend on its size.", "The shares of the highest filled and the lowest empty state are means over any states that are degenerate with them. Those within 0.3 eV can differ, since a flatter band nearby can outweigh that state.", "The rest of the states lies in shells that aren't named, such as most elements' outer s, or in no orbital, as between the atoms. Most metals' empty p shells aren't projected on, so their neighbours' counts and shares take in part of that weight.", "These states are calculated without spin–orbit coupling, which would split Pb 6p and W 5d.", "The remaining notes are on the crystal's structure and ground state.", "In our tests on oxides, the gap in r²SCAN with a U missed measured ones by 0.5 eV on average, and was about as often too wide as too narrow.", "r²SCAN+U can choose the wrong magnetic order, or give one to a crystal that really has none."], "values": {"filled_shells": {"Pb 6s": {"electrons_per_atom": 1.8, "centre_eV": -6.31, "lower_mark_eV": -8.2, "upper_mark_eV": -1.6}, "Pb 6p": {"electrons_per_atom": 0.9, "centre_eV": -3.76, "lower_mark_eV": -6.1, "upper_mark_eV": -1.4}, "Mn 3d": {"electrons_per_atom": 5.1, "centre_eV": -2.37, "lower_mark_eV": -5.0, "upper_mark_eV": -0.4}, "W 5d": {"electrons_per_atom": 3.0, "centre_eV": -5.32, "lower_mark_eV": -7.0, "upper_mark_eV": -2.9}, "O 2p": {"electrons_per_atom": 5.0, "centre_eV": -3.48, "lower_mark_eV": -6.2, "upper_mark_eV": -1.4}}, "shares_within_0.3_eV_of_the_valence_band_top_percent": {"Mn 3d": 49, "O 2p": 41, "W 5d": 4, "Pb 6p": 1, "Pb 6s": 1, "the rest": 5}, "shares_within_0.3_eV_of_the_conduction_band_bottom_percent": {"W 5d": 58, "Pb 6p": 20, "O 2p": 16, "Mn 3d": 3, "the rest": 3}, "shares_of_the_highest_filled_state_percent": {"Mn 3d": 46, "O 2p": 45, "W 5d": 4, "Pb 6p": 1, "Pb 6s": 1, "the rest": 4}, "shares_of_the_lowest_empty_state_percent": {"W 5d": 64, "Pb 6p": 19, "O 2p": 12, "Mn 3d": 4, "the rest": 2}}, "structure": {"cell": {"a": 11.76, "b": 7.984, "c": 5.877}, "sites": [["Pb", "8d", 0.1505, 0.0064, 0.2059], ["Mn", "4c", 0.3856, 0.25, 0.2374], ["W", "4c", 0.1154, 0.25, 0.7505], ["O", "4c", 0.0062, 0.25, 0.9833], ["O", "4c", 0.0174, 0.25, 0.5142], ["O", "4c", 0.2332, 0.25, 0.0428], ["O", "4c", 0.252, 0.25, 0.565], ["O", "8d", 0.1396, 0.0131, 0.788]], "relaxed_in": "r²SCAN+U (U = 1.7 eV on Mn and 3 eV on W)", "starting_structure": "a calculated one from the Materials Project"}, "ground_state": {"method": "r²SCAN+U", "program": "our DFT code", "energy_above_hull_meV_per_atom": 0, "magnetic_order": "antiferromagnetic"}, "run_times": {"this_property": ["Our DFT code, r²SCAN+U single point with density of states (40 atoms, 60 k-points, 350-point k-mesh for the density of states, spin-polarised): 6.6 min on 16 vCPUs (AMD EPYC)."]}}